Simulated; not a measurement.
{"formula": "Sr2TiO4", "space_group": "I4/mmm", "property": "the optical frequencies, with the atoms that move in each", "method": {"name": "lattice dynamics at Γ, starting from the crystal as relaxed in PBE", "program": "our DFT code", "run_in": "PBE", "as_run": ["Our DFT code calculated the vibrations at Γ by perturbation theory in PBE, for the relaxed crystal."], "in_general": "The harmonic frequencies at the zone centre of the primitive cell are calculated in the ground state's own method and magnetic order, for a metal or an insulator. They leave out the longitudinal shift, anharmonicity and the rest of the zone, so they can't show that a crystal is stable. Against 15 or more crystals' measurements, r²SCAN's and HSE06's highest frequency was typically 2 or 3% off, more if soft. Our DFT code gives the force constants, or VASP the forces on displaced atoms, from which our own scripts take them. The scripts impose the crystal's symmetry and the acoustic sum rule, and find the modes."}, "notes": ["Our DFT code calculated the vibrations at Γ by perturbation theory in PBE, for the relaxed crystal."], "structure": {"cell": {"a": 3.92, "c": 12.653}, "sites": [["Sr", "4e", 0, 0, 0.3547], ["Ti", "2a", 0, 0, 0], ["O", "4c", 0, 0.5, 0], ["O", "4e", 0, 0, 0.1582]], "relaxed_in": "PBE", "starting_structure": "a measured one from the Crystallography Open Database"}, "values": {"lowest_optical_vibration_at_Γ_in_cm⁻¹": 94, "highest_vibration_at_Γ_without_the_longitudinal_shift_in_cm⁻¹": 537}, "notes_on_the_results": {"notes": ["Optical vibrations at Γ in cm⁻¹, each with the element that has the largest share of its kinetic energy: 94 (×2, 77% O), 107 (×2, 99% Sr), 164 (×2, 72% Ti), 194 (99% Sr), 199 (40% O), 222 (×2, 98% O), 265 (×2, 99% O), 297 (100% O), 323 (53% Ti), 469 (90% O), 517 (×2, 100% O), 537 (99% O). In a polar crystal these are the transverse frequencies.", "Each element's frequency in cm⁻¹, if one of its atoms moved in every primitive cell, all in step, with the other atoms held, as a root mean square over sites and directions: Sr 127, Ti 204 and O 344. That leaves out the forces between an atom and its own copies, the nearest 3.9 Å away, so an atom that moved alone could be far faster. The root mean square of all the frequencies at Γ, with the three acoustic ones as zero, is 280 cm⁻¹."]}, "run_times": {"this_calculation": ["Our DFT code, PBE DFPT Γ-point phonons with their ground state (7 atoms, 147 k-points): 28 s on 4 vCPUs (Intel Xeon)."]}}